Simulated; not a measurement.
{"series": "Knocking Hf, kicked with one shared ligand, off hydroxylated monoclinic HfO₂(-111), with 2.3 terminal OH and 2.3 bridging OH per nm², along the normal, after a modification (OH replaced by F)", "what_changes": "the coverage, and with it the site", "about": "These values are gathered from the members' own records, and the series may have further members that aren't given here. A pair of members is compared in the methods that have both. The methods disagree on it if two put it in opposite orders, each by more than any stated margin, and it's otherwise too close to tell if one is within that margin. Signs are counted likewise. A percentage is null where the mean size is within the margin. Agreement between methods doesn't show that they're right.", "quantities": [{"quantity": "the least kick that takes it off, in eV", "methods_and_checks": ["Molecular dynamics in r²SCAN in VASP, on few k-points, with each threshold found to within 3%. Where surfaces are compared, each has one site, chosen for its few bonds to the host, and beside a foreign atom if any is. It needn't be the easiest site. A group's atoms all get the same velocity, and the threshold for a recoil of just one of them could be quite different. A sample was searched again in other functionals. Three thresholds in r²SCAN were checked against electron-beam damage. A threshold's largest part is the energy to free an atom, which was checked by 24 elements' cohesive energies, without zero-point or spin–orbit terms. In r²SCAN those are a mean of 0.36 eV (6%) off, and the differences between elements 0.51 eV (25%), of which 94% have the right sign. The three thresholds meet the marks that were set beforehand, and those differences miss theirs, of 20%. Neither check has a surface of this sort, so it's unchecked."], "members": [{"member": "4 in the cell, or 3.1 per nm²: HfF from atom 106, with 7 bonds to Hf and O", "note": "HfFO(OH) leaves. After a weaker kick it comes back while moving fast sideways, and might then bounce off. Its own record lists doubts.", "r²SCAN": 19.6}, {"member": "6 in the cell, or 4.6 per nm²: HfF from atom 65, with 7 bonds to F, Hf and O", "note": "HfF₂O leaves. After a weaker kick it comes back while moving fast sideways, and might then bounce off. Its own record lists doubts.", "r²SCAN": 18.7}]}, {"quantity": "the frozen removal energy, in eV", "methods_and_checks": ["In VASP, on few k-points. The energy to take the kicked atoms far away with every atom frozen, theirs and the slab's, as single points on the r²SCAN structure. The slab and the free atoms are each neutral, and each the lowest that a few starting spins led to. The other methods start from r²SCAN's electronic states, and only rVV10 has long-range dispersion. Nothing relaxes, so it's more than a desorption energy. It can't be measured."], "members": [{"member": "4 in the cell, or 3.1 per nm²: HfF from atom 106, with 7 bonds to Hf and O", "note": "Its own record lists doubts.", "r²SCAN": 23.82, "r²SCAN+rVV10": 24.23, "PBEsol": 23.38, "RPBE": 20.75, "HSE06": 23.95}, {"member": "6 in the cell, or 4.6 per nm²: HfF from atom 65, with 7 bonds to F, Hf and O", "note": "Its own record lists doubts.", "r²SCAN": 22.21, "r²SCAN+rVV10": 22.61, "PBEsol": 21.79, "RPBE": 19.4, "HSE06": 22.19}], "agreement": {"margin": 0.1, "all methods": {"on_each_member's_sign": {"agree": 2, "disagree": 0}, "on_each_pair's_order": {"agree": 1, "disagree": 0}}, "r²SCAN+rVV10 against r²SCAN": {"on_each_member's_sign": {"agree": 2, "disagree": 0}, "on_each_pair's_order": {"agree": 1, "disagree": 0}, "mean_difference": 0.405, "mean_absolute_difference_as_percent_of_the_mean_size": 1.8, "mean_absolute_difference_in_changes_between_members_as_percent_of_their_mean_size": 0.6}, "PBEsol against r²SCAN": {"on_each_member's_sign": {"agree": 2, "disagree": 0}, "on_each_pair's_order": {"agree": 1, "disagree": 0}, "mean_difference": -0.43, "mean_absolute_difference_as_percent_of_the_mean_size": 1.9, "mean_absolute_difference_in_changes_between_members_as_percent_of_their_mean_size": 1.2}, "RPBE against r²SCAN": {"on_each_member's_sign": {"agree": 2, "disagree": 0}, "on_each_pair's_order": {"agree": 1, "disagree": 0}, "mean_difference": -2.94, "mean_absolute_difference_as_percent_of_the_mean_size": 12.8, "mean_absolute_difference_in_changes_between_members_as_percent_of_their_mean_size": 16.1}, "HSE06 against r²SCAN": {"on_each_member's_sign": {"agree": 2, "disagree": 0}, "on_each_pair's_order": {"agree": 1, "disagree": 0}, "mean_difference": 0.055, "mean_absolute_difference_as_percent_of_the_mean_size": 0.3, "mean_absolute_difference_in_changes_between_members_as_percent_of_their_mean_size": 9.3}}}]}